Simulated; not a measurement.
{"formula": "NaAuS4O14", "space_group": "P2_1/c", "property": "surface energy and band edges", "of": {"face": "(1 0 -1)", "termination": "half a plane of O, with O at 1.23 Å, S at 1.36 Å, 2 O at 1.98 Å, half a plane of O at 2.18 Å, S at 2.55 Å, half a plane of O at 2.68 Å, O at 3.10 Å, O at 3.45 Å, NaAu at 3.79 Å, O at 3.91 Å, S at 4.03 Å, O at 4.13 Å, O at 4.49 Å, 2 O at 4.65 Å, half a plane of O at 4.86 Å and S at 5.03 Å beneath it as cut"}, "method": {"name": "r²SCAN on a slab, with HSE06 for the band edges that are marked so", "program": "dft", "known_error": "In our tests on ten faces, ionisation energies were on average 0.4 eV off in HSE06 and 0.8 in r²SCAN, and up to 1.1 and 1.7 too low (MgO), and seven faces' affinities 0.3 and 0.4 eV off on average, and up to 0.9 and 1.2; the surface energy is untested."}, "notes": ["The band edges are the crystal's own, and leave out the face's states in the gap.", "The cut isn't flat, but goes round some atoms.", "The cut breaks 5.4 Na–O (2.35 to 2.36 Å) bonds per nm², for the two new faces together.", "The slab is bare and stoichiometric. A learned potential (PET-OMat) chose its cut and starting positions, from which r²SCAN relaxed it, with its middle held. A reconstruction may have been missed.", "The values leave out spin–orbit coupling.", "The remaining notes are on the crystal's structure and ground state.", "In our tests on compounds of Rh, Ir, Pd, Pt or Au with oxygen or a halogen, the gap in r²SCAN was typically 30 to 50% narrower than HSE06's, which may itself be too wide."], "values": {"surface_energy_J_per_m2": 0.16, "ionisation_energy_eV": 9.23, "electron_affinity_eV": 6.84, "ionisation_energy_hse06_eV": 10.27, "electron_affinity_hse06_eV": 6.6, "gap_at_face_eV": 2.22, "filled_surface_states_above_valence_top_eV": 0.18, "tensile_surface_stress_averaged_over_directions_N_per_m": 0.0, "outer_atoms_move_out_from_slab_middle_A": {"O": -0.05}}, "structure": {"cell": {"a": 5.423, "b": 12.017, "c": 9.883, "beta": 113.67}, "sites": [["Na", "2a", 0, 0, 0], ["Au", "2d", 0.5, 0, 0.5], ["S", "4e", 0.2857, 0.0357, 0.7403], ["S", "4e", 0.351, 0.2259, 0.5821], ["O", "4e", 0.0714, 0.0015, 0.7795], ["O", "4e", 0.1853, 0.1559, 0.6635], ["O", "4e", 0.1813, 0.1805, 0.0233], ["O", "4e", 0.2765, 0.538, 0.1128], ["O", "4e", 0.3229, 0.1497, 0.4529], ["O", "4e", 0.3784, 0.7387, 0.8148], ["O", "4e", 0.4493, 0.5481, 0.6482]], "relaxed_in": "r²SCAN", "starting_structure": "a measured one from the Crystallography Open Database", "slab": {"atoms": 120, "thickness_A": 16.1, "surface_cell": {"a": 9.17, "b": 12.02, "gamma": 90.0}}}, "ground_state": {"method": "r²SCAN", "program": "dft", "energy_above_hull_meV_per_atom": 0, "magnetic_order": "none"}, "run_times": {"this_property": ["The learned potential PET-OMat, first guess at the structure, which DFT may not use (40 atoms): 20 s on 4 vCPUs (AMD EPYC).", "The learned potential PET-OMat, screening and relaxations of candidate slabs, 4 runs: from 2.5 min (at most 128 atoms, 1 face) to 16 min (at most 128 atoms, 12 faces) on 16 vCPUs, summing to 33 min.", "r²SCAN relaxation in a fixed cell, 6 runs (cell with vacuum): from 27 s (40 atoms, 6 k-points, 7 steps) to 3.3 min (120 atoms, 6 k-points, 12 steps) on 16 vCPUs (Intel Xeon), summing to 12 min.", "r²SCAN single point, 11 runs: from 12 s (40 atoms, 24 k-points) to 98 s (120 atoms, 6 k-points, cell with vacuum) on 16 vCPUs (Intel Xeon), summing to 7.8 min.", "r²SCAN single point (40 atoms, 6 k-points, cell with vacuum): 53 s on 4 vCPUs (Intel Xeon).", "r²SCAN single point with band energies, 4 runs: from 11 s (40 atoms, 20 k-points, bands at 1 k-point) to 4.9 min (120 atoms, 8 k-points, bands at 18 k-points, cell with vacuum) on 16 vCPUs (Intel Xeon), summing to 12 min.", "r²SCAN single point with band energies (40 atoms, 12 k-points, bands at 1 k-point): 27 s on 4 vCPUs (Intel Xeon).", "HSE06 single point with band energies (40 atoms, 20 k-points, bands at 1 k-point): 29 s on 32 vCPUs (Intel Xeon).", "HSE06 single point, 3 runs (cell with vacuum): from 68 s (40 atoms, 6 k-points) to 2.5 min (80 atoms, 3 k-points) on 16 vCPUs (Intel Xeon), summing to 5.6 min.", "Together these used 19 vCPU-hours.", "These runs were for 3 cuts of its faces together."]}}